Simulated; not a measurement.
{"formula": "Ti4Nb3Rh", "space_group": "Pmmm", "property": "Bader charges", "method": {"name": "r²SCAN, with Bader's analysis of the density", "program": "our DFT code", "known_error": "In our tests on over 100 crystals, our DFT code's and VASP's mean charges of an element differed by 0.01 e in the median, and by about 0.3 e at most, in perchlorates, where our DFT code's match a calculation with all the electrons."}, "notes": ["Sites are numbered by element in the order of the structure's list, and are given only where an element's atoms differ by 0.05 e or more.", "A Bader charge is not an oxidation state: in a salt it's usually smaller, and in an alloy it also counts how the atoms share the space.", "Our own script averages the atoms' charges, and gives any maximum of the density on a bond between two like atoms of a non-metal or metalloid to those atoms.", "Electrons between the atoms, as in an electride, count as an atom's unless the density has a maximum there.", "The remaining notes are on the crystal's structure and ground state.", "r²SCAN can give a metal moments that are too large, or that the real one lacks, and can choose the wrong order."], "structure": {"cell": {"a": 3.161, "b": 4.538, "c": 9.267}, "sites": [["Ti", "1a", 0, 0, 0], ["Ti", "1c", 0, 0, 0.5], ["Ti", "2r", 0, 0.5, 0.2677], ["Nb", "1f", 0.5, 0.5, 0], ["Nb", "2s", 0.5, 0, 0.2509], ["Rh", "1h", 0.5, 0.5, 0.5]], "relaxed_in": "r²SCAN", "starting_structure": "a calculated one from the Alexandria database"}, "values": {"mean_charges_e": {"Ti": 0.94, "Nb": -0.64, "Rh": -1.83}, "charges_of_unlike_sites_e": {"Ti1": 0.73, "Ti2": 1.11, "Ti3": 0.95}, "mean_basin_volumes_Å3": {"Ti": 11.6, "Nb": 21.3, "Rh": 22.5}}, "ground_state": {"method": "r²SCAN", "program": "our DFT code", "energy_above_hull_meV_per_atom": 79, "magnetic_order": "antiferromagnetic"}, "run_times": {"this_property": ["Our DFT code, r²SCAN single point with Bader charges (16 atoms, 320 k-points, spin-polarised): 55 s on 16 vCPUs (AMD EPYC)."]}}